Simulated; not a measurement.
{"formula": "RbCaBiBr6", "space_group": "P312", "property": "spin–orbit splittings at the band edges", "method": {"name": "r²SCAN with spin–orbit coupling", "program": "dft", "known_error": "In our tests on 11 semiconductors with no atom heavier than tellurium, r²SCAN's split-off energies were typically 5% under the measured ones (in Carrier and Wei, arXiv:cond-mat/0403409), while its gaps are usually too narrow, and its spin splittings have had only one test against measurement (Sakano et al., arXiv:1205.3005)."}, "notes": ["The bands, and so the gap, were made self-consistent with spin–orbit coupling, with no atom moved.", "Coordinates of k are in the reciprocal axes of the conventional cell.", "The remaining notes are on the crystal's structure and ground state.", "Without spin–orbit coupling, the gap in r²SCAN+rVV10 of a compound of Pb, Bi or Po can be far wider than the real one, as it is in PbTe and Bi₂Te₃.", "With spin–orbit coupling a gap in r²SCAN+rVV10 is usually too narrow, so it needn't be nearer the real one than the gap without."], "values": {"r²SCAN_gap_without_the_coupling_eV": 3.89, "r²SCAN_gap_with_the_coupling_eV": 2.76, "valence_top_at": "near k = (0.33, 0.33, 0.33)", "conduction_bottom_at": "near k = (0.33, 0.33, 0.21)", "valence_spin_splitting_meV": 34, "conduction_spin_splitting_meV": 260}, "structure": {"cell": {"a": 7.457, "c": 7.11}, "sites": [["Rb", "1a", 0, 0, 0], ["Ca", "1d", "1/3", "2/3", 0.5], ["Bi", "1f", "2/3", "1/3", 0.5], ["Br", "6l", 0.3758, 0.0017, 0.7344]], "relaxed_in": "r²SCAN+rVV10", "starting_structure": "a calculated one from the Alexandria database"}, "ground_state": {"method": "r²SCAN+rVV10", "program": "dft", "energy_above_hull_meV_per_atom": 17, "magnetic_order": "none"}, "notes_on_the_results": {"notes": ["Without the coupling, neither edge is a threefold level that lies clear of the other bands, so no split-off energy is given.", "Spins at the valence edge: the band's two branches lie 34 meV apart, with their spins along [0 0 1]. The edge is a valley away from the k-points at which time reversal makes them meet, so it has no linear coefficient. Of such points the band comes nearest to the edge at L, 65 meV lower, near which its branches part by 2αk, with α of 0.26 eV Å roughly along [0 3 2], 0.19 along [2 1 0], and 0.08 at right angles to both.", "Spins at the conduction edge: the band's two branches lie 263 meV apart, with their spins along [0 0 1]. The edge is a valley away from the k-points at which time reversal makes them meet, so it has no linear coefficient. Of such points the band comes nearest to the edge at A, 113 meV higher, near which its branches part by 2αk, with α of 0.36 eV Å along [0 0 1] and 0.23 across it."]}, "run_times": {"this_property": ["r²SCAN single point, 2 runs (9 atoms): 8 s (36 k-points) and 17 s (150 k-points) on 4 vCPUs (Intel Xeon).", "r²SCAN single point with band energies, 3 runs (9 atoms, 36 k-points): from 13 s (bands at 19 k-points) to 18 s (bands at 35 k-points) on 4 vCPUs (AMD EPYC), summing to 44 s.", "r²SCAN+SOC single point with band energies (9 atoms, 36 k-points, with a search for the band edges over many further k-points): 23 s on 16 vCPUs (AMD EPYC).", "Together these used 11 vCPU-minutes."]}}